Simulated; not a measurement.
{"property": "core-level binding energies and their shifts (XPS)", "surface": "bare Rh(111)", "species": "What this step leaves on the surface.", "step": "Dissociative adsorption, on bare Rh(111): N₂H₄ dissociates at its N–N bond", "equation": "N₂H₄ → NH₂* + NH₂*", "notation": "A star marks what is bound to the surface.", "molecules": ["N₂H₄, hydrazine"], "structure_from": "r²SCAN+rVV10 in our DFT code relaxed it, after a search with a learned potential. In that functional the step's energy is -3.10 eV, where a negative one is downhill. That doesn't show that the step occurs, and the product may have lower forms.", "series": ["Core levels after a step on several surfaces: N₂H₄ dissociates at its N–N bond, changing the surface"], "slab": "The slab was cut from the bulk crystal, with 4 atomic layers. The lowest 2 are held at the bulk's places. Here its cell has 64 Rh, 2 N and 4 H in all, on 0.99 nm², which makes 1.01 of the added species per nm².", "definition": "A binding energy is the energy that takes one electron out of that atom's core shell, with the other electrons relaxed and the nuclei held, as in the main line of an X-ray photoelectron spectrum (XPS). It counts from the Fermi level. For a shift from a gas, the clean face's work function is added. A shift is this line less the other, so that a positive one is a higher binding energy. Its initial-state part is the change in the depth of the shell's Kohn–Sham level without a hole, and its final-state part is the rest, which is negative where the hole is better screened. Satellites, multiplets and vibrations are left out.", "method": "Plane-wave PAW DFT in VASP 6.6.1, in r²SCAN, RPBE and PBEsol, all on that one structure, with a cutoff of 450 eV, real-space projectors, Gaussian smearing of 0.15 eV, a Γ-centred 3×3 mesh, and the Coulomb kernel cut off across the vacuum. The PAW files are Rh, N_GW and H. Each energy is the difference of two self-consistent total energies, with and without the hole (ΔSCF). The hole is spherical and has no spin, and the rest of the core is frozen. The runs have no spin. The electron goes to the Fermi level. Our own classical correction, for a charge and its mirror image with the calculated dipole, takes out the repulsion of the hole's periodic images. Charges are Bader's, from critic2, and count the hole's own. They're only a rough guide to a shift, since a hole makes its atom's basin swell, and the border between two atoms of one element moves easily. So a species' gain of Bader electrons overstates what the hole draws from the slab, most of all where its atom is bonded to the surface. A bond here is a distance within about 0.4 Å of the sum of two covalent radii.", "scale": "The calculation gives only differences, so each functional is made to match one measured line of each element, which no shift depends on: N 1s at 405.52 eV in NH3 gas (as given by Jana and Herbert, 2023); Rh 3d5/2 at 307.2 eV from the Fermi level in rhodium (as given by the X-Ray Data Booklet).", "known_errors": "Our lab check was on faces of metals, clean and with atoms or small molecules. r²SCAN missed 19 measured shifts of the substrate's own top atoms by 0.07 eV on average, or 20% of their mean size (RPBE by 0.06 eV and PBEsol by 0.06 eV), and by 0.1 at most, and had the right sign in 15 of the 15 of 0.2 eV or more. It missed 34 binding energies by 0.20 eV on average, or 0.05% (RPBE by 0.26 eV and PBEsol by 0.27 eV), and by 0.7 at most. In a change of those from one species or surface to another it missed by 0.29 eV, or 23% of the changes' mean size. That met our own marks. On the molecules by which we chose the PAW files, r²SCAN's shifts differed on average from those of all-electron PySCF, whose whole core relaxes, by 0.04 eV for N (1%; 8 molecules; 0.02 eV in the final-state part alone). No all-electron calculation has tested the frozen core of Rh. In tests on Al, Cu or Ru, a line moved by 0.02 eV on average and 0.07 at most with the holes twice as far apart, at the same coverage (6 holes, in PBEsol); by 0.01 eV on average and 0.02 at most with a finer k-mesh (6 holes, in PBEsol); by 0.04 eV on average and 0.14 at most with a cutoff of 600 eV and exact projectors (6 holes, in r²SCAN). At the top of a tall species the holes' distance moved one by 0.11 eV. No thicker slab of a metal was tested. No shift of a surface species from a free molecule was checked against measurements, and such a one also has the error of the face's vacuum level. The lines are for this coverage, and include the field of the species in the other cells. In three PBEsol tests outside metals, a quarter of the coverage moved a line by 0.14 to 0.37 eV, or 14 to 27% of the species' change to the vacuum level. A line also depends on its structure: bonds 0.02 Å shorter moved one molecule's Hf 4f by 0.22 eV.", "substrate": {"about": "Its own lines are of a hole in a supercell of 64 atoms of the bulk crystal, at the slab's calculated lattice. The scales' crystals have lattices of their own, so even a pure metal's line can differ a little from the one that sets its scale.", "binding_energy_eV": {"Rh 3d5/2": {"r²SCAN": 307.22, "RPBE": 307.22, "PBEsol": 307.22}}, "clean_face's_work_function_eV": {"r²SCAN": 5.14, "RPBE": 4.97, "PBEsol": 5.29}, "work_function_with_the_species_in_r²SCAN_eV": 4.24}, "lines": [{"line": "N 1s", "atom": "N1", "which_is": "N in NH2, bonded to 2 H, and to 2 Rh of the surface", "atoms_like_it_with_itself": 2, "bond_lengths_ang": {"H": [1.02, 1.02], "surface Rh": [2.06, 2.06]}, "height_over_the_clean_face's_outermost_heavy_atom_ang": 1.7, "binding_energy_eV": {"r²SCAN": 398.04, "RPBE": 398.11, "PBEsol": 398.19}, "shifts": [{"from": "free N2H4's N bonded to 2 H and N", "eV": {"r²SCAN": -2.78, "RPBE": -2.85, "PBEsol": -2.52}, "initial-state_part_in_r²SCAN_eV": 1.66, "final-state_part_in_r²SCAN_eV": -4.44}], "in_r²SCAN": {"bader_charge_without_and_with_the_hole_e": [-1.09, -1.16], "species'_gain_of_bader_electrons_with_the_hole": 0.68, "correction_for_the_hole's_images_already_included_eV": -0.01}}, {"line": "Rh 3d5/2", "atom": "Rh2", "which_is": "surface Rh bonded to 9 Rh, and to N of the species", "atoms_like_it_with_itself": 4, "bond_lengths_ang": {"Rh": "2.67 to 2.74", "species N": [2.06]}, "height_over_the_clean_face's_outermost_heavy_atom_ang": 0.1, "binding_energy_eV": {"r²SCAN": 307.15, "RPBE": 307.13, "PBEsol": 307.12}, "shifts": [{"from": "the substrate's own line", "eV": {"r²SCAN": -0.06, "RPBE": -0.09, "PBEsol": -0.09}, "initial-state_part_in_r²SCAN_eV": -0.2, "final-state_part_in_r²SCAN_eV": 0.14}], "in_r²SCAN": {"bader_charge_without_and_with_the_hole_e": [0.12, -0.01], "correction_for_the_hole's_images_already_included_eV": 0.0}}], "agreement_of_the_functionals": {"shifts_whose_sign_they_agree_on": 1, "shifts_whose_sign_they_disagree_on": 0, "other_shifts_within_0.1_eV_of_zero_in_one_or_more": 1, "their_mean_span": "0.18 eV, or 12% of the shifts' mean size"}, "clean_face's_top_atoms'_binding_energies_in_r²SCAN_eV": ["Rh bonded to 9 Rh, 0.0 Å deep: 306.79", "Rh bonded to 12 Rh, 2.2 Å deep: 307.41"], "structure": {"about": "In Å, with z along the outward normal. The atoms with lines are numbered, and the rest of the species and the slab's nearest atoms follow.", "cell_ang": [[10.714, 0.0, 0.0], [-5.357, 9.279, 0.0], [0.0, 0.0, 19.0]], "atoms": ["N1 0.00 0.00 0.00", "Rh2 1.96 -3.51 -1.57", "N 2.68 -4.64 0.00", "H 3.40 -4.22 0.59", "H 1.97 -5.05 0.60", "H 0.72 0.41 0.59", "H -0.71 -0.41 0.60", "Rh -0.72 1.13 -1.57", "Rh 3.29 -5.82 -1.57", "Rh 0.62 -1.18 -1.57", "Rh 0.64 -2.72 -3.77", "Rh -0.73 -3.51 -1.68", "Rh 3.32 -1.17 -1.67", "Rh 0.58 -5.85 -1.70", "Rh 1.97 -5.05 -3.83", "Rh 4.69 -3.48 -1.71", "Rh 3.29 -2.73 -3.83", "Rh 2.01 1.16 -1.71", "Rh -2.10 -1.21 -1.70"]}, "run_times": ["the ground state of a slab in VASP, in PBEsol and then RPBE and then r²SCAN (70 atoms): 1,798 s on 16 vCPUs (AMD EPYC).", "a core hole of a slab in VASP, in PBEsol and then RPBE and then r²SCAN, 2 runs (70 atoms): 2,195 to 2,281 s each on 16 vCPUs (AMD EPYC)."]}